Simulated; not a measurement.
{"formula": "La3ZnO", "space_group": "Imma", "property": "Raman spectrum", "method": {"name": "harmonic modes at Γ, from force constants by displacements in r²SCAN+rVV10", "program": "The DFT code, with our own scripts for the modes and their symmetries", "known_error": "In our tests on 8 metals, half of 23 measured Raman lines were met within 2.1%, but three were 13 to 15% off."}, "notes": ["The lines' areas aren't calculated.", "The k-points can move a metal's low modes far: in our tests a denser mesh raised one by half in one metal, and made a large imaginary one real in another."], "caution": "Some of these results are doubtful; see the notes after them.", "structure": {"cell": {"a": 7.172, "b": 9.995, "c": 6.932}, "sites": [["La", "4e", 0, 0.25, 0.072], ["La", "8g", 0.25, 0.5342, 0.25], ["Zn", "4e", 0, 0.25, 0.513], ["O", "4a", 0, 0, 0]], "relaxed_in": "r²SCAN+rVV10", "starting_structure": "a calculated one from the Alexandria database"}, "values": {"lines_allowed_by_symmetry": 12, "strongest_line_cm-1": null, "strongest_line_percent_of_area": null, "strongest_line_efficiency_1e-9_per_cm_per_sr": null, "total_efficiency_1e-9_per_cm_per_sr": null, "lines": [{"frequency_cm-1": 20, "symmetry": "B2g", "kinetic_energy_and_motion": "La 95%"}, {"frequency_cm-1": 28, "symmetry": "B1g", "kinetic_energy_and_motion": "La 100%"}, {"frequency_cm-1": 43, "symmetry": "Ag", "kinetic_energy_and_motion": "La 98%"}, {"frequency_cm-1": 87, "symmetry": "B3g", "kinetic_energy_and_motion": "Zn 81%, La 19%"}, {"frequency_cm-1": 88, "symmetry": "B2g", "kinetic_energy_and_motion": "Zn 91%"}, {"frequency_cm-1": 98, "symmetry": "Ag", "kinetic_energy_and_motion": "Zn 59%, La 41%"}, {"frequency_cm-1": 102, "symmetry": "B3g", "kinetic_energy_and_motion": "La 99%"}, {"frequency_cm-1": 105, "symmetry": "B1g", "kinetic_energy_and_motion": "La 100%"}, {"frequency_cm-1": 118, "symmetry": "B2g", "kinetic_energy_and_motion": "La 96%"}, {"frequency_cm-1": 120, "symmetry": "B3g", "kinetic_energy_and_motion": "La 82%, Zn 18%"}, {"frequency_cm-1": 142, "symmetry": "Ag", "kinetic_energy_and_motion": "La 61%, Zn 39%"}, {"frequency_cm-1": 175, "symmetry": "B3g", "kinetic_energy_and_motion": "La 100%"}], "optical_modes_by_where_symmetry_allows_them": {"Raman": "3Ag + 2B1g + 3B2g + 4B3g", "infrared": "5B1u + 4B2u + 4B3u", "neither Raman nor infrared": "2Au"}}, "ground_state": {"method": "r²SCAN+rVV10", "program": "dft", "energy_above_hull_meV_per_atom": 14, "magnetic_order": "none"}, "notes_on_the_results": {"notes": ["In r²SCAN+rVV10 the crystal has no gap, so any laser would be in resonance.", "A separate calculation of its harmonic spectrum, by frozen waves, found no imaginary mode at its own wavevectors."]}, "run_times": {"this_property": ["r²SCAN+rVV10 finite-difference Γ-point phonons with their ground state (10 atoms, 7×7×7 k-mesh): 7.2 min on 16 vCPUs (AMD EPYC)."]}}